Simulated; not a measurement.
{"property": "adsorption energy", "adsorbate": "TaCl5", "adsorbate_name": "tantalum pentachloride", "adsorbate_formula": "Cl5Ta", "surface": "bare anatase TiO₂(101)", "series": ["Adsorption of compounds of Ta on bare anatase TiO₂(101), changing the ligands", "Adsorption of the compounds MCl5 on bare anatase TiO₂(101), changing the central atom M", "Adsorption of TaCl5 on bare oxides, changing the oxide"], "definition": "The energy of the slab with one adsorbate, less those of the relaxed clean slab and the free adsorbate, so that a negative one means binding. It has no zero-point, thermal or spin–orbit term.", "method": "Plane-wave PAW DFT, with a dipole correction and Gaussian smearing of 0.01 eV, extrapolated to none. r²SCAN+rVV10 relaxed the slabs at a cutoff of 570 eV with the Γ point. rev-vdW-DF2, RPBE-D3, HSE06-D3 and ωB97M-V are self-consistent single points on those structures, at 510 eV (570 for ωB97M-V). D3 is the dftd3 library's, with zero damping for RPBE and Becke–Johnson damping for HSE06. The free adsorbate is in a box, at Γ. The DFT code's cutoffs are the middle of a smooth edge, and its single points have its search for lower electronic states. The slab's runs have no spin, and that with the adsorbate was tested for a magnetic state.", "slab": "The slab was cut from the bulk crystal, with 4 corrugated layers, of which the lowest is held. Its back is bare and relaxed. Its cell has 96 O and 48 Ti, and one adsorbate on one side, which is 0.86 per nm².", "search": "The learned potential PET-MAD with D3 and another learned potential proposed poses from 208 starts and 48 further moves. DFT took a few steps in 6 trials, and went on to relax 2. The search was for the whole molecule, and didn't look for its reactions, whose products may lie much lower. Starts were put in contact, so a barrier may lie between the gas and a structure here.", "known_errors": "Against 25 measured energies of small molecules on bare MgO, TiO₂ and ZnO, r²SCAN+rVV10 passed our check. It missed them by 0.12 eV on average (20% of their mean), always binding too strongly, and changes between like cases by 0.08 eV (23%). The other methods' errors in the energies were 9% in rev-vdW-DF2, 17% in RPBE-D3, 24% in HSE06-D3 and 19% in ωB97M-V. None of those adsorbates had Cl or Ta, so this case counts as unchecked. In 76 adsorptions of molecules on silicon and, less often, its oxide and nitride, mostly weak ones, the mean differences from our values corrected to CCSD(T) were 8% (0.05 eV) for r²SCAN+rVV10, 10% for rev-vdW-DF2, 12% for ωB97M-V, 15% for RPBE-D3 and 17% for HSE06-D3. In 70 random cases, two searches that were at least as thorough as this one differed by over 0.05 eV in five (by up to 1.2 eV, or about 50%), and in a sixth only one of them found a minimum with the molecule whole. So a lower structure is missed in a few per cent or more. In 25 cases, 1.3 to 2 times the area moved the energy by 0.02 eV on average (1%), and 0.19 at most. In 27 cases on nine crystalline faces, a slab half as thick again moved it by 0.01 eV on average (1%) and 0.08 at most, but on rutile TiO₂(110) the thickness moved it by up to 0.3 eV (12%).", "adsorption_energy_eV": {"r²SCAN+rVV10": -2.13, "rev-vdW-DF2": -1.73, "RPBE-D3": -1.64, "HSE06-D3": -2.39, "ωB97M-V": -2.22}, "agreement": "The 5 functionals agree on the sign. They span 0.75 eV, or 35% of r²SCAN+rVV10's value.", "log10_of_the_desorption_rate_per_s": {"about": "Only an estimate, which takes the binding energy for the barrier. Its prefactor of 1e16 per second is assumed, and could be off by two or three powers of ten. Each 0.1 eV of error in the energy is about another, and r²SCAN+rVV10 mostly binds too strongly, so the true rate is probably higher, and may lie outside the range. A reaction may come first.", "150 °C": {"r²SCAN+rVV10": -9, "range_over_the_functionals": [-12, -4]}, "300 °C": {"r²SCAN+rVV10": -3, "range_over_the_functionals": [-5, 2]}}, "in_r²SCAN+rVV10": {"geometry": {"about": "A bond here is a distance within 0.4 Å of the sum of two covalent radii, or 0.3 Å with H.", "binding": "Its Ta is bonded to 1 O of the surface; 2 of its Cl are each bonded to 1 Ti of the surface.", "bonds_to_the_surface": {"adsorbate Ta (which had bonds to 5 Cl) to surface O (which had bonds to 2 Ti)": {"ang": [1.99], "bond_index_ICOBI": [0.76]}, "adsorbate Cl (which had bonds to 1 Ta) to surface Ti (which had bonds to 5 O)": {"ang": [2.62, 2.62], "bond_index_ICOBI": [0.29, 0.29]}}, "height_of_its_lowest_Cl_over_the_outermost_O_ang": 1.56, "its_most_changed_bonds_free_and_adsorbed_ang": {"Ta–Cl": [[2.267, 2.476], [2.319, 2.477], [2.267, 2.304], [2.267, 2.299]]}, "largest_move_in_the_slab_but_for_H_ang": {"Ti": 0.25}, "shortest_distance_to_its_periodic_images_ang": 7.0}, "parts_of_the_energy_eV": {"straining_the_slab": 1.27, "straining_the_adsorbate": 1.39, "joining_the_two_in_those_shapes": -4.79}, "rVV10's_term_within_the_whole_eV": -0.61, "bader_charges_e": {"net_on_the_adsorbate's_atoms": -0.11, "at_its_closest_bonds_before_and_after": {"adsorbate Ta (which had bonds to 5 Cl)": [2.56, 2.7], "surface O (which had bonds to 2 Ti)": [-1.04, -1.23], "adsorbate Cl (which had bonds to 1 Ta)": [-0.5, -0.62], "surface Ti (which had bonds to 5 O)": [2.29, 2.31]}}, "dipole_of_the_free_adsorbate_debye": 0.01, "shift_of_the_vacuum_level_on_adsorption_eV": 0.73, "vibrations": {"about": "Harmonic and unscaled. The slab is fixed but for atoms bonded to the adsorbate (unless 6.5 or more times as heavy as their partner), so some modes are partly the slab's. The zero-point change is with all of it fixed. The adsorbed list has only modes with over 12% of their kinetic energy on the adsorbate, so it may lack the Ta–O stretching against the surface, in which mostly the slab's lighter atom moves. Modes against the surface are rough, and those under 100 cm⁻¹ aren't listed.", "free_per_cm": [406, 405, 405, 365, 332, 188, 187, 167, 141, 141], "adsorbed_per_cm": [382, 363, 358, 323, 310, 268, 232, 204, 192, 174, 161, 137, 137, 117, 102], "change_of_zero_point_energy_on_adsorption_eV": 0.02}, "other_relaxed_structures": [{"binding": "Its Ta is bonded to 1 O of the surface; 3 of its Cl are each bonded to 1 Ti of the surface.", "closest_bonds": ["adsorbate Ta (which had bonds to 5 Cl) to surface O (which had bonds to 2 Ti), 1.91 Å", "adsorbate Cl (which had bonds to 1 Ta) to surface Ti (which had bonds to 5 O), 2.58 Å"], "energy_from_the_same_zero_eV": -2.08}], "structure": {"about": "In Å, from the slab's nearest atom, with z along the outward normal.", "cell_ang": [[11.325, 0.0, 0.0], [0.0, 10.247, 0.0], [0.0, 0.0, 34.0]], "adsorbate": ["Ta 0.00 0.42 1.94", "Cl -1.68 -1.11 2.31", "Cl 1.68 2.18 1.50", "Cl 0.00 1.16 4.12", "Cl 1.68 -1.11 2.31", "Cl -1.69 2.18 1.50"], "nearest_atoms_of_the_slab": ["O 0.00 0.00 0.00", "Ti 1.91 3.39 -0.81", "Ti -1.91 3.39 -0.81", "O 0.00 2.95 -0.93", "O -3.79 2.90 -0.74", "O 1.89 1.46 -1.56", "O -1.89 1.46 -1.57", "O 3.79 2.90 -0.74", "O -1.88 -2.19 -0.74", "O 1.88 -2.19 -0.74", "O -1.87 5.04 -0.03", "O 1.87 5.04 -0.03", "O -3.78 -0.09 -0.10", "O 3.78 -0.09 -0.10", "Ti 0.00 -1.75 -0.97", "Ti 0.00 1.18 -1.68", "Ti -3.78 1.07 -1.52", "Ti 3.78 1.07 -1.52"]}}, "orbital_levels_from_the_vacuum_eV": {"about": "A thin slab's edges differ from a thick crystal's, and may be those of either face. An empty level within 1.2 eV of the vacuum is left out.", "r²SCAN+rVV10": {"clean_slab_over_the_whole_zone": {"highest_filled": -7.73, "lowest_empty": -4.96}, "free_adsorbate": {"highest_filled": -8.12, "lowest_empty": -4.33}, "clean_slab_on_the_mesh": {"highest_filled": -7.85, "lowest_empty": -4.96}, "with_the_adsorbate_on_the_mesh": {"highest_filled": -8.27, "lowest_empty": -5.69, "shares_of_those_on_the_adsorbate": [0.91, 0.0]}}, "HSE06": {"clean_slab_over_the_whole_zone": {"highest_filled": -8.46, "lowest_empty": -4.55}, "free_adsorbate": {"highest_filled": -8.75, "lowest_empty": -4.07}, "clean_slab_on_the_mesh": {"highest_filled": -8.58, "lowest_empty": -4.55}, "with_the_adsorbate_on_the_mesh": {"highest_filled": -8.89, "lowest_empty": -5.3, "shares_of_those_on_the_adsorbate": [0.93, 0.0]}}}, "runs_below": "They are those on the slab with its adsorbate, and any that ran out of memory. The references' had like inputs, and are left out with their warnings. The first steps were stopped after six on purpose, which the DFT code can call a failure.", "run_times": ["relaxations with a learned potential, and not DFT (150 atoms): 24 s on one shared H100.", "search for poses with the learned potential PET-MAD-S 1.6.0 and D3 (150 atoms): 1,367 s on 16 vCPUs (AMD EPYC).", "r²SCAN+rVV10 first steps from several poses in the DFT code, 2 runs (150 atoms): 232 to 424 s each on 8 vCPUs (AMD EPYC).", "r²SCAN+rVV10 relaxation (150 atoms): 99 s on 8 vCPUs (AMD EPYC).", "r²SCAN+rVV10 forces at displaced structures, for vibrations, in the DFT code (150 atoms): 2,715 s on 8 vCPUs (AMD EPYC).", "r²SCAN+rVV10 single point, 2 runs (150 atoms): 213 to 381 s each on 8 vCPUs (AMD EPYC).", "rev-vdW-DF2 and RPBE single points (150 atoms): 68 s on 8 vCPUs (AMD EPYC).", "HSE06 single point (150 atoms): 18 s on one H200.", "ωB97M-V single point (150 atoms): 33 s on one H200."]}